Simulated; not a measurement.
{"material": "amorphous Zr₄₀Hf₃₉Al₂₁ oxynitride with 7% N", "nominal_atomic_percent": {"Al": 7.42, "Hf": 13.78, "N": 4.53, "O": 60.15, "Zr": 14.13}, "how_its_cells_were_made": "The learned potential PET-MAD-S 1.6 cooled 6 melts of about 100 atoms (starting temperature 4100 to 4500 K) at 91 to 99 K/ps, with its pressure corrected to DFT's, to 45% of their starting temperature, and then to 300 K in a few ps. VASP, in r²SCAN+rVV10 without spin, then relaxed each glass's atoms and volume at 0 K. Springs kept the hot anions from pairing. So fast a quench leaves more disorder than a real glass has, and the composition may really crystallise or unmix.", "cell": "Number 6 of 6. One cell's values scatter about the glass's.", "atoms_in_the_cell": {"Al": 8, "Hf": 14, "N": 4, "O": 62, "Zr": 14}, "structure": {"method": "A learned potential's quench, last relaxed in r²SCAN+rVV10 by our DFT code.", "cubic_cell_side_angstrom": 10.798, "positions_angstrom": {"Al": [[0.88, 5.86, 5.36], [1.62, 1.31, 8.22], [6.05, 4.8, 3.32], [2.31, 3.71, 10.51], [1.68, 10.05, 10.22], [5.62, 7.18, 1.17], [8.45, 0.67, 6.81], [4.3, 2.82, 8.85]], "Hf": [[10.61, 8.92, 5.96], [0.81, 6.98, 8.45], [9.17, 3.81, 3.48], [0.03, 6.69, 2.69], [10.08, 4.71, 10.57], [0.6, 1.48, 5.24], [6.39, 3.69, 6.76], [3.39, 9.63, 7.15], [9.84, 3.69, 7.21], [6.07, 4.65, 10.65], [4.71, 10.32, 10.24], [2.6, 1.34, 2.39], [9.55, 10.1, 9.06], [8.74, 6.65, 7.28]], "N": [[9.67, 6.3, 9.14], [0.05, 5.61, 6.93], [5.91, 6.67, 10.23], [7.11, 0.66, 2.69]], "O": [[9.43, 3.5, 9.08], [7.98, 10.74, 5.37], [1.4, 8.27, 1.99], [1.35, 5.39, 10.04], [6.02, 2.14, 5.49], [4.91, 9.17, 8.58], [6.71, 9.09, 3.61], [2.46, 10.33, 3.29], [5.18, 1.29, 9.17], [6.76, 2.79, 0.39], [4.02, 0.74, 1.02], [3.85, 7.04, 1.34], [4.28, 3.06, 7.08], [5.4, 9.07, 1.21], [8.01, 2.31, 7.3], [0.82, 8.47, 9.97], [4.59, 10.66, 5.81], [4.12, 7.85, 3.83], [6.23, 3.57, 8.76], [5.74, 5.35, 1.72], [9.96, 8.41, 7.84], [0.17, 10.38, 4.65], [0.6, 2.42, 7.15], [2.99, 7.03, 9.04], [10.1, 0.07, 6.95], [8.12, 4.83, 6.55], [9.52, 10.69, 1.69], [2.56, 2.5, 9.14], [8.58, 9.08, 10.52], [3.07, 9.19, 0.18], [1.73, 5.74, 1.94], [0.5, 1.46, 2.95], [1.57, 8.6, 7.02], [2.58, 5.59, 5.15], [9.02, 1.07, 10.24], [7.22, 3.55, 3.4], [7.37, 7.55, 1.62], [6.56, 0.21, 0.15], [7.81, 10.75, 8.29], [8.03, 5.07, 0.01], [0.67, 3.09, 0.02], [2.75, 3.25, 1.61], [4.09, 4.07, 10.18], [0.55, 7.45, 4.67], [6.38, 6.21, 4.33], [9.01, 5.79, 3.4], [0.46, 4.81, 3.93], [2.27, 2.5, 4.39], [4.19, 7.87, 6.56], [2.28, 0.72, 6.53], [0.5, 0.35, 9.33], [9.8, 2.73, 5.15], [1.31, 0.25, 0.95], [8.83, 7.85, 5.6], [10.07, 6.45, 0.91], [9.61, 8.44, 2.93], [4.49, 1.45, 3.45], [7.24, 7.39, 8.24], [2.85, 10.65, 8.92], [5.39, 5.56, 6.92], [4.45, 4.46, 3.97], [9.56, 3.34, 1.63]], "Zr": [[5.81, 1.66, 1.74], [8.12, 7.07, 10.33], [10.38, 1.6, 0.83], [5.08, 7.11, 8.38], [7.27, 1.72, 9.43], [3.56, 8.92, 2.33], [7.91, 7.51, 3.8], [2.48, 4.45, 3.28], [7.6, 9.77, 1.55], [2.21, 7.1, 0.26], [4.43, 6.43, 5.21], [3.97, 1.82, 5.53], [6.33, 0.1, 4.48], [0.31, 9.95, 2.66]]}}, "density": {"method": "The volume that VASP's r²SCAN+rVV10 gave after the learned potential's quench.", "known_error": "It was 4% from the measured density (root mean square) in 45 oxide glasses and dense films.", "g_per_cm3": 6.65}, "thermal_conductivity": {"method": "Calculated by the harmonic theory of Allen and Feldman, in r²SCAN+rVV10 without spin, by our plane-wave PAW DFT code. That relaxed the cell's atoms again at its volume, to 0.003 eV/Å, and found its force constants by perturbation theory, at 500 eV and Γ. They were interpolated to 4×4×4 wavevectors, with the long-ranged forces of the Born charges. A mode's diffusivity sums its couplings to the others by the heat flux, and we gave that sum's delta function a Gaussian's standard deviation of 1.2 meV, which is four spacings of the lower half of the modes. The modes have Bose–Einstein statistics, and the structure is frozen at every temperature. Anharmonicity, the long free paths of sound waves, any electrons' heat and a film's interfaces are left out.", "known_error": "It usually reads low, and it failed its check on films. For about 55 bulk oxide glasses at room temperature, it gave a median 0.8 of the measured value, and 0.65 to 1.1 for eight in ten. About a quarter of those were measured as diffusivities, which we multiplied by our own heat capacities. For 19 oxide and nitride films the median was 0.8 too, but that range was 0.5 to 1.6, and it predicted the changes between one laboratory's films no better than assuming none. In–Zn and In–Ga–Zn oxides read 0.45 to 0.75, and no oxide of Hf or Zr could be checked. Other temperatures are nearly unchecked, and the cold values can be much lower still, as Si₃N₄'s was at 100 K.", "at_300_k_w_per_m_k": 0.912, "along_x_y_and_z_at_300_k_w_per_m_k": [0.952, 0.889, 0.895], "by_temperature_w_per_m_k": {"100 K": 0.421, "150 K": 0.602, "200 K": 0.74, "250 K": 0.84, "300 K": 0.912, "400 K": 1.0, "500 K": 1.05, "600 K": 1.08}}, "dielectric_response": {"method": "Perturbation theory in r²SCAN+rVV10 by our DFT code, on a shifted 2×2×2 mesh, with the ions' part from the harmonic modes at Γ. One soft mode can dominate that part in a cell.", "known_error": "These weren't themselves checked against measurements. In 356 oxide cells both constants were a median 2% above those of a method in VASP, whose static constant erred by about 25% against measured oxides. That one was 1.6 to 1.8 times too high for five of nine films with much La or Zr, and only 0.4 to 0.6 of the four highest measured constants, those of Nb₂O₅, SrTa₂O₆, LaLuO₃ and a bismuth borate.", "electronic_dielectric_constant": 4.33, "static_dielectric_constant": 19.3, "mean_born_charges_e": {"Al": 2.98, "Hf": 4.92, "N": -2.92, "O": -2.43, "Zr": 4.99}}, "run_times": ["r²SCAN+rVV10 relaxation, perturbation theory with a field and Allen–Feldman sums in our DFT code (102 atoms): 825 s on 16 vCPUs (AMD EPYC)."]}